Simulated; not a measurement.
{"formula": "Ba2AsSe5", "space_group": "Cm", "property": "orbital make-up of the electronic states", "method": {"name": "r²SCAN+rVV10, with Löwdin's projections of the states", "program": "our DFT code", "known_error": "In our tests on 61 crystals, our DFT code and VASP agreed within 0.05 eV on a centre and 1 point on a share nine times in ten, but another choice of orbitals often changes a share by 10 to 60% of itself, and typically moves a centre by 0.1 eV, or by 0.3 for an early metal's d and 0.7 for a metal's p."}, "notes": ["Our DFT code projects the states on free atoms' orbitals, made orthogonal by Löwdin's method, and our own script averages over energy, so counts and shares are approximate.", "A shell's centre is the mean energy of the middle 80% of its filled states, over all its element's atoms, and its marks are the means around their 10% and 90% points. Its count includes its share of the bonds, so a formally empty shell has one too.", "Energies are from the Fermi level, and states are counted down to −17 eV. A shell may have gaps between its marks, so its centre is a mean and needn't be a level. Weight in a distant band can pull a mark far out, and the centre too.", "Densities of states are of both spins, and are converged to about 5%, except beside narrow peaks and in dips. Those at the Fermi level are averaged over about 0.1 eV, so beside a steep edge they take in its tail.", "The rest of the states lies in shells that aren't named, such as most elements' outer s, or in no orbital, as between the atoms. Most metals' empty p shells aren't projected on, so their neighbours' counts and shares take in part of that weight.", "The empty d shell of Ba is projected on for the shares, and not for the counts.", "The d shell of Ba is wide enough to take in part of the neighbours' states, so its weight at the Fermi level can be too high.", "These states are calculated without spin–orbit coupling, which would split Ba 5p and Se 4p."], "values": {"filled_shells": {"Ba 5p": {"electrons_per_atom": 6.0, "centre_eV": -13.44, "lower_mark_eV": -14.0, "upper_mark_eV": -12.7}, "As 4s": {"electrons_per_atom": 1.8, "centre_eV": -11.44, "lower_mark_eV": -15.1, "upper_mark_eV": -4.8}, "As 4p": {"electrons_per_atom": 3.0, "centre_eV": null, "lower_mark_eV": null, "upper_mark_eV": -2.0}, "Se 4p": {"electrons_per_atom": 4.7, "centre_eV": -2.95, "lower_mark_eV": -6.1, "upper_mark_eV": -1.3}}, "states_at_the_fermi_level_per_eV_per_atom": 0.21, "mean_states_per_eV_per_atom_in_ranges_from_the_fermi_level": {"−1.5 to 0 eV": 0.29, "−0.3 to 0 eV": 0.22, "0 to 0.3 eV": 0.26, "0 to 1.5 eV": 0.26}, "shares_at_the_fermi_level_percent": {"Se 4p": 72, "As 4p": 9, "As 4s": 6, "Ba 5d": 6, "the rest": 6}, "states_at_the_fermi_level_per_eV_per_atom_of_its_element": {"Ba 5d": 0.054, "As 4s": 0.11, "As 4p": 0.16, "Se 4p": 0.25}}, "structure": {"cell": {"a": 8.379, "b": 10.774, "c": 6.746, "beta": 127.98}, "sites": [["Ba", "4b", 0, 0.244, 0], ["As", "2a", 0.1052, 0, 0.5666], ["Se", "2a", 0.2751, 0, 0.0063], ["Se", "2a", 0.4238, 0, 0.5647], ["Se", "2a", 0.7266, 0, 0.9807], ["Se", "4b", 0.4867, 0.2752, 0.5018]], "relaxed_in": "r²SCAN+rVV10", "starting_structure": "a calculated one from the Alexandria database"}, "ground_state": {"method": "r²SCAN+rVV10", "program": "our DFT code", "energy_above_hull_meV_per_atom": 120, "magnetic_order": "none"}, "notes_on_the_results": {"notes": ["Part of As 4p lies far down, among the s bands, which pull its lower mark down to −11.8 eV, and can pull its centre too, which comes out at −4.96 eV, so neither is given as a value.", "Within 1.5 eV of the Fermi level the density of states, per eV and atom and averaged over about 0.1 eV, is highest (0.75) at −1.30 eV. Within 1.5 eV of the Fermi level it is lowest (0.059) at −0.75 eV."]}, "run_times": {"this_property": ["Our DFT code, r²SCAN+rVV10 single point with density of states, 2 runs (8 atoms, 7×7×7 k-mesh, 12×12×12 k-mesh for the density of states): 59 to 77 s each on 16 vCPUs (AMD EPYC).", "Of these, the runs added for the analysis of the shells (methods run: r²SCAN+rVV10) used 16 vCPU-minutes.", "Of these, the runs added for the analysis of the Fermi level (methods run: r²SCAN+rVV10) used 21 vCPU-minutes.", "A calculation may also rest on runs that weren't added for it."]}}